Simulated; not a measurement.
{"formula": "Na3Ca2OsO6", "space_group": "C2/m", "property": "refractive index and optical absorption", "method": {"name": "r²SCAN by independent particles, moved to HSE06's gap, without excitons, local fields, phonons or spin–orbit coupling", "program": "dft", "known_error": "We have no test on magnets, and in our tests on 54 other crystals with direct gaps over 1.2 eV, it missed the refractive index measured below the gap by 3% on average."}, "notes": ["In a magnet one shift for all transitions is crude, and those within an ion's own shell, which colour many such crystals, are missing. If p, d or f levels of Os form a band edge, spin–orbit coupling mixes them, which can brighten a weak or forbidden transition, though not one that parity forbids.", "Spin–orbit coupling, which is left out, may change the gap and this spectrum.", "The onsets share the error of HSE06's gap. In our one test on a magnet of a 4d or 5d metal HSE06's gap was about 2 eV wider than the measured one, and in 44 magnetic insulators of 3d metals it missed by 0.7 eV on average.", "The remaining notes are on the crystal's structure and ground state.", "With spin–orbit coupling a gap in r²SCAN is usually too narrow, so it needn't be nearer the real one than the gap without.", "The magnetic orders were compared without spin–orbit coupling, which is strong on Os, and can change which is lowest.", "r²SCAN can choose the wrong magnetic order, or give one to a crystal that really has none."], "caution": "The crystal's structure or ground state is in some doubt; see the notes after the results.", "structure": {"cell": {"a": 5.676, "b": 9.835, "c": 5.746, "beta": 109.42}, "sites": [["Na", "2a", 0, 0, 0], ["Na", "4g", 0, 0.3402, 0], ["Ca", "4h", 0, 0.1671, 0.5], ["Os", "2d", 0, 0.5, 0.5], ["O", "4i", 0.2779, 0, 0.7066], ["O", "8j", 0.2159, 0.3548, 0.7135]], "relaxed_in": "r²SCAN", "starting_structure": "a calculated one from the Alexandria database"}, "values": {"refractive_index_at_long_wavelengths": 1.93, "electronic_permittivity": 3.72, "refractive_index_at_589_nm": 1.99, "refractive_index_at_589_nm_by_polarisation": {"nearly perpendicular to the ab plane": 1.96, "at 3° from a": 2.01, "along b": 2.01}, "birefringence_at_long_wavelengths": 0.05, "birefringence_at_589_nm": 0.05, "abbe_number": 16, "onset_of_direct_absorption_at_1_per_μm_eV": 3.09, "onset_above_band_gap_eV": 0.15, "onset_of_direct_absorption_at_10_per_μm_eV": 3.18, "direct_absorption_at_589_nm_per_μm": 0, "efficiency_of_an_ideal_solar_cell_0.5_μm_thick_by_direct_absorption_percent": 2.3}, "ground_state": {"method": "r²SCAN", "program": "dft", "energy_above_hull_meV_per_atom": 0, "magnetic_order": "antiferromagnetic"}, "notes_on_the_results": {"notes": ["Every transition is moved up by 1.29 eV, which makes the least direct gap 3.00 eV, as in HSE06. The band gap in HSE06 is 2.95 eV, and without phonons nothing is absorbed between the two.", "The transition across r²SCAN's least direct gap is forbidden or nearly so: its Kane energy 2|p|²/m is under 0.01 eV. The first transition at that point whose mean Kane energy is 1 eV or more lies 2.64 eV higher.", "The polarisations' onsets lie close together: their spread, from where one reaches 1 per μm to where all do, is 0.08 eV.", "Up to 10 eV, the mean ε₂, smoothed by 0.1 eV, has peaks of 1.5 at 3.2 eV, 6.0 at 5.1 eV, 4.9 at 8.0 eV and 4.5 at 9.6 eV.", "Sunlight (AM1.5G) offers 2.2 mA/cm² above the band gap of 2.95 eV, of which a film 500 nm thick on a mirror, with no reflection at its front, absorbs 1.0 by direct transitions. With only the radiative loss of a perfect absorber with that gap, a film's efficiency would be 2.3%.", "The remaining notes are on the crystal's structure and ground state.", "Without a U, the gap in r²SCAN of a compound with moments on an open d shell can be several times too narrow."]}, "run_times": {"this_property": ["HSE06 single point with band energies (24 atoms, 36 k-points, bands at 4 k-points, spin-polarised): 71 s on 16 vCPUs (AMD EPYC).", "r²SCAN single point with independent-particle optics (24 atoms, 147 k-points, 197 bands, k·p interpolation between the k-points, spin-polarised): 1.7 min on 16 vCPUs (AMD EPYC).", "r²SCAN single point with independent-particle optics (24 atoms, 147 k-points, 1 k-point for the optics, 64 empty bands, spin-polarised): 49 s on 16 vCPUs (AMD EPYC).", "Together these used 59 vCPU-minutes."]}}